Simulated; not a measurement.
{"series": "Core levels of the products of the adsorption of SOCl2 on bare oxides", "what_changes": "the oxide", "about": "These values are gathered from the members' own records, and the series may have further members that aren't given here. A pair of members is compared in the methods that have both. The methods disagree on it if two put it in opposite orders, each by more than any stated margin, and it's otherwise too close to tell if one is within that margin. Signs are counted likewise. A percentage is null where the mean size is within the margin. Agreement between methods doesn't show that they're right.", "quantities": [{"quantity": "Cl 2p3/2 binding energy from the clean face's vacuum level, in eV", "methods_and_checks": ["Plane-wave PAW DFT in VASP 6.6.1, as the difference of total energies with and without a core hole, corrected on a surface for the hole's periodic images. Each functional takes the same structure, which r²SCAN+rVV10 in our DFT code relaxed, mostly from a learned potential's proposal. Each element's binding energies are tied to one measured line, so the functionals' agreement on their size shows little, and it's their changes between members that test them. The runs have a frozen core, and on our test molecules r²SCAN's 2p shifts of Al, Si, P and S were on average 6 to 7% larger than all-electron PySCF's, by up to 0.6 eV, and some metals' were off by as large a share or more. A small shift whose initial- and final-state parts nearly cancel can be off by a larger one. A member with unlike atoms of an element gives the sort that its note names. Unless the quantity names an element, that atom can be of another element from one member to the next, as the one that binds comes first. Outside metals each face has its own zero, its vacuum level, so a change of binding energy between faces includes that of their potentials, and spectra wouldn't show it as it stands. Members can differ in their site and coverage, and their own records have the known errors."], "members": [{"member": "bare monoclinic ZrO₂(-111)", "note": "2p3/2 of Cl, bonded to 2 Zr of the surface; its sort is unchecked against measurements", "r²SCAN": 203.32, "HSE06": 203.35, "PBEsol": 203.41}, {"member": "bare monoclinic HfO₂(-111)", "note": "2p3/2 of Cl, bonded to 2 Hf of the surface; its sort is unchecked against measurements", "r²SCAN": 203.58, "HSE06": 203.58, "PBEsol": 203.66}], "agreement": {"margin": 0.1, "all methods": {"on_each_member's_sign": {"agree": 2, "disagree": 0}, "on_each_pair's_order": {"agree": 1, "disagree": 0}}, "HSE06 against r²SCAN": {"on_each_member's_sign": {"agree": 2, "disagree": 0}, "on_each_pair's_order": {"agree": 1, "disagree": 0}, "mean_difference": 0.015, "mean_absolute_difference_as_percent_of_the_mean_size": 0.0, "mean_absolute_difference_in_changes_between_members_as_percent_of_their_mean_size": 11.5}, "PBEsol against r²SCAN": {"on_each_member's_sign": {"agree": 2, "disagree": 0}, "on_each_pair's_order": {"agree": 1, "disagree": 0}, "mean_difference": 0.085, "mean_absolute_difference_as_percent_of_the_mean_size": 0.0, "mean_absolute_difference_in_changes_between_members_as_percent_of_their_mean_size": 3.8}}}, {"quantity": "shift from free SOCl2's Cl bonded to S, in eV", "methods_and_checks": ["Plane-wave PAW DFT in VASP 6.6.1, as the difference of total energies with and without a core hole, corrected on a surface for the hole's periodic images. Each functional takes the same structure, which r²SCAN+rVV10 in our DFT code relaxed, mostly from a learned potential's proposal. Each element's binding energies are tied to one measured line, so the functionals' agreement on their size shows little, and it's their changes between members that test them. The runs have a frozen core, and on our test molecules r²SCAN's 2p shifts of Al, Si, P and S were on average 6 to 7% larger than all-electron PySCF's, by up to 0.6 eV, and some metals' were off by as large a share or more. A small shift whose initial- and final-state parts nearly cancel can be off by a larger one. A member with unlike atoms of an element gives the sort that its note names. Unless the quantity names an element, that atom can be of another element from one member to the next, as the one that binds comes first. Outside metals each face has its own zero, its vacuum level, so a change of binding energy between faces includes that of their potentials, and spectra wouldn't show it as it stands. Members can differ in their site and coverage, and their own records have the known errors."], "members": [{"member": "bare monoclinic ZrO₂(-111)", "note": "2p3/2 of Cl, bonded to 2 Zr of the surface; counted from free SOCl2's Cl bonded to S; its sort is unchecked against measurements", "r²SCAN": -3.1, "HSE06": -3.1, "PBEsol": -3.02}, {"member": "bare monoclinic HfO₂(-111)", "note": "2p3/2 of Cl, bonded to 2 Hf of the surface; counted from free SOCl2's Cl bonded to S; its sort is unchecked against measurements", "r²SCAN": -2.84, "HSE06": -2.87, "PBEsol": -2.77}], "agreement": {"margin": 0.1, "all methods": {"on_each_member's_sign": {"agree": 2, "disagree": 0}, "on_each_pair's_order": {"agree": 1, "disagree": 0}}, "HSE06 against r²SCAN": {"on_each_member's_sign": {"agree": 2, "disagree": 0}, "on_each_pair's_order": {"agree": 1, "disagree": 0}, "mean_difference": -0.015, "mean_absolute_difference_as_percent_of_the_mean_size": 0.5, "mean_absolute_difference_in_changes_between_members_as_percent_of_their_mean_size": 11.5}, "PBEsol against r²SCAN": {"on_each_member's_sign": {"agree": 2, "disagree": 0}, "on_each_pair's_order": {"agree": 1, "disagree": 0}, "mean_difference": 0.075, "mean_absolute_difference_as_percent_of_the_mean_size": 2.5, "mean_absolute_difference_in_changes_between_members_as_percent_of_their_mean_size": 3.8}}}, {"quantity": "S 2p3/2 binding energy from the clean face's vacuum level, in eV", "methods_and_checks": ["Plane-wave PAW DFT in VASP 6.6.1, as the difference of total energies with and without a core hole, corrected on a surface for the hole's periodic images. Each functional takes the same structure, which r²SCAN+rVV10 in our DFT code relaxed, mostly from a learned potential's proposal. Each element's binding energies are tied to one measured line, so the functionals' agreement on their size shows little, and it's their changes between members that test them. The runs have a frozen core, and on our test molecules r²SCAN's 2p shifts of Al, Si, P and S were on average 6 to 7% larger than all-electron PySCF's, by up to 0.6 eV, and some metals' were off by as large a share or more. A small shift whose initial- and final-state parts nearly cancel can be off by a larger one. A member with unlike atoms of an element gives the sort that its note names. Unless the quantity names an element, that atom can be of another element from one member to the next, as the one that binds comes first. Outside metals each face has its own zero, its vacuum level, so a change of binding energy between faces includes that of their potentials, and spectra wouldn't show it as it stands. Members can differ in their site and coverage, and their own records have the known errors."], "members": [{"member": "bare monoclinic ZrO₂(-111)", "note": "2p3/2 of S in ClOS, bonded to O and Cl, and to O of the surface; its own record has a doubt; its sort is unchecked against measurements. Its energy was slow to settle, probably as electrons drifted into a level that the hole pulls down, so every functional's value may include some or all of that transfer.", "r²SCAN": 172.44, "HSE06": 172.94, "PBEsol": 172.15}, {"member": "bare monoclinic HfO₂(-111)", "note": "2p3/2 of S in ClOS, bonded to O and Cl, and to O of the surface; its own record has a doubt; its sort is unchecked against measurements. Its energy was slow to settle, probably as electrons drifted into a level that the hole pulls down, so every functional's value may include some or all of that transfer.", "r²SCAN": 172.61, "HSE06": 173.11, "PBEsol": 172.32}], "agreement": {"margin": 0.1, "all methods": {"on_each_member's_sign": {"agree": 2, "disagree": 0}, "on_each_pair's_order": {"agree": 1, "disagree": 0}}, "HSE06 against r²SCAN": {"on_each_member's_sign": {"agree": 2, "disagree": 0}, "on_each_pair's_order": {"agree": 1, "disagree": 0}, "mean_difference": 0.5, "mean_absolute_difference_as_percent_of_the_mean_size": 0.3, "mean_absolute_difference_in_changes_between_members_as_percent_of_their_mean_size": 0.0}, "PBEsol against r²SCAN": {"on_each_member's_sign": {"agree": 2, "disagree": 0}, "on_each_pair's_order": {"agree": 1, "disagree": 0}, "mean_difference": -0.29, "mean_absolute_difference_as_percent_of_the_mean_size": 0.2, "mean_absolute_difference_in_changes_between_members_as_percent_of_their_mean_size": 0.0}}}, {"quantity": "shift from free SOCl2's S bonded to O and 2 Cl, in eV", "methods_and_checks": ["Plane-wave PAW DFT in VASP 6.6.1, as the difference of total energies with and without a core hole, corrected on a surface for the hole's periodic images. Each functional takes the same structure, which r²SCAN+rVV10 in our DFT code relaxed, mostly from a learned potential's proposal. Each element's binding energies are tied to one measured line, so the functionals' agreement on their size shows little, and it's their changes between members that test them. The runs have a frozen core, and on our test molecules r²SCAN's 2p shifts of Al, Si, P and S were on average 6 to 7% larger than all-electron PySCF's, by up to 0.6 eV, and some metals' were off by as large a share or more. A small shift whose initial- and final-state parts nearly cancel can be off by a larger one. A member with unlike atoms of an element gives the sort that its note names. Unless the quantity names an element, that atom can be of another element from one member to the next, as the one that binds comes first. Outside metals each face has its own zero, its vacuum level, so a change of binding energy between faces includes that of their potentials, and spectra wouldn't show it as it stands. Members can differ in their site and coverage, and their own records have the known errors."], "members": [{"member": "bare monoclinic ZrO₂(-111)", "note": "2p3/2 of S in ClOS, bonded to O and Cl, and to O of the surface; counted from free SOCl2's S bonded to O and 2 Cl; its own record has a doubt; its sort is unchecked against measurements. Its energy was slow to settle, probably as electrons drifted into a level that the hole pulls down, so every functional's value may include some or all of that transfer.", "r²SCAN": -1.96, "HSE06": -1.64, "PBEsol": -2.01}, {"member": "bare monoclinic HfO₂(-111)", "note": "2p3/2 of S in ClOS, bonded to O and Cl, and to O of the surface; counted from free SOCl2's S bonded to O and 2 Cl; its own record has a doubt; its sort is unchecked against measurements. Its energy was slow to settle, probably as electrons drifted into a level that the hole pulls down, so every functional's value may include some or all of that transfer.", "r²SCAN": -1.78, "HSE06": -1.47, "PBEsol": -1.84}], "agreement": {"margin": 0.1, "all methods": {"on_each_member's_sign": {"agree": 2, "disagree": 0}, "on_each_pair's_order": {"agree": 1, "disagree": 0}}, "HSE06 against r²SCAN": {"on_each_member's_sign": {"agree": 2, "disagree": 0}, "on_each_pair's_order": {"agree": 1, "disagree": 0}, "mean_difference": 0.315, "mean_absolute_difference_as_percent_of_the_mean_size": 16.8, "mean_absolute_difference_in_changes_between_members_as_percent_of_their_mean_size": 5.6}, "PBEsol against r²SCAN": {"on_each_member's_sign": {"agree": 2, "disagree": 0}, "on_each_pair's_order": {"agree": 1, "disagree": 0}, "mean_difference": -0.055, "mean_absolute_difference_as_percent_of_the_mean_size": 2.9, "mean_absolute_difference_in_changes_between_members_as_percent_of_their_mean_size": 5.6}}}, {"quantity": "O 1s binding energy from the clean face's vacuum level, in eV", "methods_and_checks": ["Plane-wave PAW DFT in VASP 6.6.1, as the difference of total energies with and without a core hole, corrected on a surface for the hole's periodic images. Each functional takes the same structure, which r²SCAN+rVV10 in our DFT code relaxed, mostly from a learned potential's proposal. Each element's binding energies are tied to one measured line, so the functionals' agreement on their size shows little, and it's their changes between members that test them. The runs have a frozen core, and on our test molecules r²SCAN's 2p shifts of Al, Si, P and S were on average 6 to 7% larger than all-electron PySCF's, by up to 0.6 eV, and some metals' were off by as large a share or more. A small shift whose initial- and final-state parts nearly cancel can be off by a larger one. A member with unlike atoms of an element gives the sort that its note names. Unless the quantity names an element, that atom can be of another element from one member to the next, as the one that binds comes first. Outside metals each face has its own zero, its vacuum level, so a change of binding energy between faces includes that of their potentials, and spectra wouldn't show it as it stands. Members can differ in their site and coverage, and their own records have the known errors."], "members": [{"member": "bare monoclinic ZrO₂(-111)", "note": "1s of O in ClOS, bonded to S, and to Zr of the surface; its sort is unchecked against measurements", "r²SCAN": 537.59, "HSE06": 537.68, "PBEsol": 537.58}, {"member": "bare monoclinic HfO₂(-111)", "note": "1s of O in ClOS, bonded to S, and to Hf of the surface; its sort is unchecked against measurements", "r²SCAN": 537.83, "HSE06": 537.9, "PBEsol": 537.8}], "agreement": {"margin": 0.1, "all methods": {"on_each_member's_sign": {"agree": 2, "disagree": 0}, "on_each_pair's_order": {"agree": 1, "disagree": 0}}, "HSE06 against r²SCAN": {"on_each_member's_sign": {"agree": 2, "disagree": 0}, "on_each_pair's_order": {"agree": 1, "disagree": 0}, "mean_difference": 0.08, "mean_absolute_difference_as_percent_of_the_mean_size": 0.0, "mean_absolute_difference_in_changes_between_members_as_percent_of_their_mean_size": 8.3}, "PBEsol against r²SCAN": {"on_each_member's_sign": {"agree": 2, "disagree": 0}, "on_each_pair's_order": {"agree": 1, "disagree": 0}, "mean_difference": -0.02, "mean_absolute_difference_as_percent_of_the_mean_size": 0.0, "mean_absolute_difference_in_changes_between_members_as_percent_of_their_mean_size": 8.3}}}, {"quantity": "shift from free SOCl2's O bonded to S, in eV", "methods_and_checks": ["Plane-wave PAW DFT in VASP 6.6.1, as the difference of total energies with and without a core hole, corrected on a surface for the hole's periodic images. Each functional takes the same structure, which r²SCAN+rVV10 in our DFT code relaxed, mostly from a learned potential's proposal. Each element's binding energies are tied to one measured line, so the functionals' agreement on their size shows little, and it's their changes between members that test them. The runs have a frozen core, and on our test molecules r²SCAN's 2p shifts of Al, Si, P and S were on average 6 to 7% larger than all-electron PySCF's, by up to 0.6 eV, and some metals' were off by as large a share or more. A small shift whose initial- and final-state parts nearly cancel can be off by a larger one. A member with unlike atoms of an element gives the sort that its note names. Unless the quantity names an element, that atom can be of another element from one member to the next, as the one that binds comes first. Outside metals each face has its own zero, its vacuum level, so a change of binding energy between faces includes that of their potentials, and spectra wouldn't show it as it stands. Members can differ in their site and coverage, and their own records have the known errors."], "members": [{"member": "bare monoclinic ZrO₂(-111)", "note": "1s of O in ClOS, bonded to S, and to Zr of the surface; counted from free SOCl2's O bonded to S; its sort is unchecked against measurements", "r²SCAN": -1.55, "HSE06": -1.39, "PBEsol": -1.62}, {"member": "bare monoclinic HfO₂(-111)", "note": "1s of O in ClOS, bonded to S, and to Hf of the surface; counted from free SOCl2's O bonded to S; its sort is unchecked against measurements", "r²SCAN": -1.31, "HSE06": -1.16, "PBEsol": -1.39}], "agreement": {"margin": 0.1, "all methods": {"on_each_member's_sign": {"agree": 2, "disagree": 0}, "on_each_pair's_order": {"agree": 1, "disagree": 0}}, "HSE06 against r²SCAN": {"on_each_member's_sign": {"agree": 2, "disagree": 0}, "on_each_pair's_order": {"agree": 1, "disagree": 0}, "mean_difference": 0.155, "mean_absolute_difference_as_percent_of_the_mean_size": 10.8, "mean_absolute_difference_in_changes_between_members_as_percent_of_their_mean_size": 4.2}, "PBEsol against r²SCAN": {"on_each_member's_sign": {"agree": 2, "disagree": 0}, "on_each_pair's_order": {"agree": 1, "disagree": 0}, "mean_difference": -0.075, "mean_absolute_difference_as_percent_of_the_mean_size": 5.2, "mean_absolute_difference_in_changes_between_members_as_percent_of_their_mean_size": 4.2}}}, {"quantity": "shift from the substrate's own line, of a surface atom that the species has changed, in eV", "methods_and_checks": ["Plane-wave PAW DFT in VASP 6.6.1, as the difference of total energies with and without a core hole, corrected on a surface for the hole's periodic images. Each functional takes the same structure, which r²SCAN+rVV10 in our DFT code relaxed, mostly from a learned potential's proposal. Each element's binding energies are tied to one measured line, so the functionals' agreement on their size shows little, and it's their changes between members that test them. The runs have a frozen core, and on our test molecules r²SCAN's 2p shifts of Al, Si, P and S were on average 6 to 7% larger than all-electron PySCF's, by up to 0.6 eV, and some metals' were off by as large a share or more. A small shift whose initial- and final-state parts nearly cancel can be off by a larger one. A member with unlike atoms of an element gives the sort that its note names. Unless the quantity names an element, that atom can be of another element from one member to the next, as the one that binds comes first. Outside metals each face has its own zero, its vacuum level, so a change of binding energy between faces includes that of their potentials, and spectra wouldn't show it as it stands. Members can differ in their site and coverage, and their own records have the known errors."], "members": [{"member": "bare monoclinic ZrO₂(-111)", "note": "3d5/2 of surface Zr bonded to 6 O, and to O of the species; its sort is unchecked against measurements", "r²SCAN": 0.2, "HSE06": 0.22, "PBEsol": 0.19}, {"member": "bare monoclinic HfO₂(-111)", "note": "4f7/2 of surface Hf bonded to 6 O, and to O of the species; its sort is unchecked against measurements", "r²SCAN": 0.24, "HSE06": 0.26, "PBEsol": 0.23}], "agreement": {"margin": 0.1, "all methods": {"on_each_member's_sign": {"agree": 2, "disagree": 0}, "on_each_pair's_order": {"agree": 0, "disagree": 0, "too_close_to_tell": 1}}, "HSE06 against r²SCAN": {"on_each_member's_sign": {"agree": 2, "disagree": 0}, "on_each_pair's_order": {"agree": 0, "disagree": 0, "too_close_to_tell": 1}, "mean_difference": 0.02, "mean_absolute_difference_as_percent_of_the_mean_size": 9.1, "mean_absolute_difference_in_changes_between_members_as_percent_of_their_mean_size": null}, "PBEsol against r²SCAN": {"on_each_member's_sign": {"agree": 2, "disagree": 0}, "on_each_pair's_order": {"agree": 0, "disagree": 0, "too_close_to_tell": 1}, "mean_difference": -0.01, "mean_absolute_difference_as_percent_of_the_mean_size": 4.5, "mean_absolute_difference_in_changes_between_members_as_percent_of_their_mean_size": null}}}]}